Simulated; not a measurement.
{"formula": "Ag2Sn3I8", "space_group": "C2/m", "property": "Bader charges", "method": {"name": "r²SCAN+rVV10, with Bader's analysis of the density", "program": "our DFT code", "known_error": "In our tests on over 100 crystals, our DFT code's and VASP's mean charges of an element differed by 0.01 e in the median, and by about 0.3 e at most, in perchlorates, where our DFT code's match a calculation with all the electrons."}, "notes": ["Sites are numbered by element in the order of the structure's list, and are given only where an element's atoms differ by 0.05 e or more.", "A Bader charge is not an oxidation state: in a salt it's usually smaller, and in an alloy it also counts how the atoms share the space.", "Our own script averages the atoms' charges, and gives any maximum of the density on a bond between two like atoms of a non-metal or metalloid to those atoms.", "The values leave out spin–orbit coupling.", "The remaining notes are on the crystal's structure and ground state.", "r²SCAN+rVV10 puts Cu's and Ag's filled d levels too high, so such a compound's gap is typically 1 to 2 eV too narrow, and can close.", "With spin–orbit coupling a gap in r²SCAN+rVV10 is usually too narrow, so it needn't be nearer the real one than the gap without."], "values": {"mean_charges_e": {"Ag": 0.32, "Sn": 0.97, "I": -0.44}, "charges_of_unlike_sites_e": {"I1": -0.5, "I2": -0.42, "I3": -0.43}, "mean_basin_volumes_Å3": {"Ag": 23.8, "Sn": 25.2, "I": 46.8}}, "structure": {"cell": {"a": 15.082, "b": 9.041, "c": 7.847, "beta": 110.45}, "sites": [["Ag", "4i", 0.3954, 0, 0.9343], ["Sn", "2a", 0, 0, 0], ["Sn", "4h", 0, 0.2484, 0.5], ["I", "4i", 0.1341, 0, 0.7612], ["I", "4i", 0.3689, 0, 0.2652], ["I", "8j", 0.1317, 0.2401, 0.2619]], "relaxed_in": "r²SCAN+rVV10", "starting_structure": "a calculated one from the Alexandria database"}, "ground_state": {"method": "r²SCAN+rVV10", "program": "our DFT code", "energy_above_hull_meV_per_atom": 20, "magnetic_order": "none"}, "run_times": {"this_property": ["Our DFT code, r²SCAN+rVV10 single point with Bader charges (13 atoms, 80 k-points): 10 s on 16 vCPUs (AMD EPYC)."]}}